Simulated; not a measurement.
{"formula": "LiLa2HO3", "space_group": "Immm", "property": "surface energy and band edges", "of": {"face": "(0 1 1)", "termination": "half a plane of LiH, with O at 0.64 Å beneath it as cut"}, "method": {"name": "r²SCAN on a slab, with HSE06 for the band edges that are marked so", "program": "dft", "known_error": "In our tests on ten faces, ionisation energies were on average 0.4 eV off in HSE06 and 0.8 in r²SCAN, and up to 1.1 and 1.7 too low (MgO), and seven faces' affinities 0.3 and 0.4 eV off on average, and up to 0.9 and 1.2; the surface energy is untested."}, "notes": ["The cut leaves half of one plane on each side, and a face that ends in a whole plane can have very different values.", "The slab is bare and stoichiometric. A learned potential (PET-OMat) chose its cut and starting positions, from which r²SCAN relaxed it, with its middle held. A reconstruction may have been missed.", "The remaining notes are on the crystal's structure and ground state.", "The gap in r²SCAN is typically 20 to 30% too narrow, by our tests."], "values": {"surface_energy_J_per_m2": 0.87, "ionisation_energy_eV": 4.85, "electron_affinity_eV": 2.49, "ionisation_energy_hse06_eV": 5.34, "electron_affinity_hse06_eV": 2.21, "gap_at_face_eV": 2.36, "tensile_surface_stress_averaged_over_directions_N_per_m": -0.2, "outer_atoms_move_out_from_slab_middle_A": {"Li": 0.03, "H": 0.34}}, "structure": {"cell": {"a": 3.569, "b": 3.77, "c": 12.906}, "sites": [["Li", "2a", 0, 0, 0], ["La", "4i", 0, 0, 0.3636], ["O", "2d", 0.5, 0, 0.5], ["O", "4i", 0, 0, 0.1768], ["H", "2b", 0, 0.5, 0.5]], "relaxed_in": "r²SCAN", "starting_structure": "a calculated one from the Materials Project", "slab": {"atoms": 84, "thickness_A": 21.7, "surface_cell": {"a": 3.57, "b": 13.45, "gamma": 90.0}}}, "ground_state": {"method": "r²SCAN", "program": "dft", "energy_above_hull_meV_per_atom": 0, "magnetic_order": "none"}, "notes_on_the_results": {"notes": ["The cut breaks 16.7 La–O (2.65 Å), 8.3 La–H (2.58 Å) and 8.3 Li–O (1.89 to 2.28 Å) bonds per nm², for the two new faces together.", "Another cut of this face gives 0.88 J/m², as the mean of its two sides."]}, "run_times": {"this_property": ["The learned potential PET-OMat, first guess at the structure, which DFT may not use (7 atoms): 12 s on 4 vCPUs (AMD EPYC).", "The learned potential PET-OMat, screening and relaxations of candidate slabs, 3 runs (at most 128 atoms): from 30 s (1 face) to 3.0 min (12 faces) on 16 vCPUs (AMD EPYC), summing to 4.6 min.", "r²SCAN single point, 10 runs (cell with vacuum): from 13 s (56 atoms, 4 k-points) to 44 s (84 atoms, 9 k-points) on 16 vCPUs (AMD EPYC), summing to 4.6 min.", "r²SCAN single point, 12 runs: from 8 s (7 atoms, 126 k-points) to 36 s (28 atoms, 18 k-points, cell with vacuum) on 4 vCPUs (AMD EPYC), summing to 3.3 min.", "r²SCAN relaxation in a fixed cell, 9 runs (cell with vacuum): from 8 s (21 atoms, 25 k-points, 3 steps) to 1.7 min (84 atoms, 9 k-points, 9 steps) on 16 vCPUs (AMD EPYC), summing to 6.5 min.", "r²SCAN relaxation in a fixed cell (14 atoms, 25 k-points, cell with vacuum, 5 steps): 12 s on 4 vCPUs (AMD EPYC).", "r²SCAN single point with band energies, 5 runs (cell with vacuum): from 12 s (21 atoms, 36 k-points, bands at 44 k-points) to 1.7 min (84 atoms, 9 k-points, bands at 20 k-points) on 16 vCPUs (AMD EPYC), summing to 5.5 min.", "r²SCAN single point with band energies, 2 runs (7 atoms, bands at 1 k-point): 5 s (144 k-points) and 5 s (72 k-points) on 4 vCPUs (AMD EPYC).", "HSE06 single point with band energies (7 atoms, 144 k-points, bands at 1 k-point): 10 s on 16 vCPUs (AMD EPYC).", "HSE06 single point, 5 runs (cell with vacuum): from 18 s (14 atoms, 16 k-points) to 59 s (56 atoms, 4 k-points) on 16 vCPUs (AMD EPYC), summing to 3.6 min.", "Together these used 6.9 vCPU-hours.", "These runs were for 5 cuts of its faces together."]}}